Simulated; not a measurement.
{"formula": "BaCu2SiSeS3", "space_group": "P1", "property": "second-order optical susceptibility", "method": {"name": "r²SCAN perturbation theory to third order, for the electrons at low frequency with the ions held", "program": "The DFT code, with our own scripts for the figures over directions", "known_error": "In our tests on 17 crystals with gaps over 1.5 eV in r²SCAN, a main entry was typically 15% from the one measured with infrared light and at worst 3 times it, in NaNO₂, and small entries were far rougher."}, "notes": ["The response has local fields but no excitons, and keeps r²SCAN's own gap, which is about 1.9 eV on its k-mesh, though a mesh can miss the band edges.", "d is half of χ⁽²⁾, in Voigt's notation with x along a and y in the plane of a and b. Symmetry, and Kleinman's at low frequency, gives the entries that aren't listed, and all change sign in the inverted crystal.", "A powder's d is Kurtz and Perry's root mean square over orientations, which ignores phase matching. The largest d is a size, without its sign.", "Copper's filled 3d levels lie too high in r²SCAN, which often makes the gap far too narrow, so the electrons' response may be several times too large.", "The remaining notes are on the crystal's structure and ground state.", "r²SCAN puts Cu's and Ag's filled d levels too high, so such a compound's gap is typically 0.6 to 1.1 eV too narrow, and can close."], "caution": "The crystal's structure or ground state is in some doubt; see the notes after the results.", "values": {"powder_d_pm_per_V": 13.1, "largest_d_with_pump_and_harmonic_polarised_alike_pm_per_V": 23.4, "light_polarised_for_that_d": "at θ = 87° from z and φ = −129° from x", "d_pm_per_V": {"d22": 18.0, "d23": -11.7, "d16": 9.33, "d11": 7.69, "d13": -6.72, "d31": -4.73, "d12": 3.67, "d14": -0.92, "d33": -0.42, "d32": 0.17}, "refractive_indices_for_light_polarised": {"at θ = 5° from z and φ = 149° from x": 2.207, "at θ = 86° from z and φ = −1° from x": 2.478, "at θ = 87° from z and φ = −91° from x": 2.514}, "miller_ratio_pm_per_V": 0.121}, "structure": {"cell": {"a": 6.054, "b": 6.127, "c": 6.465, "alpha": 62.36, "beta": 80.13, "gamma": 60.09}, "sites": [["Ba", "1a", 0, 0, 0], ["Cu", "1a", 0.2113, 0.6539, 0.5994], ["Cu", "1a", 0.763, 0.4903, 0.3891], ["Si", "1a", 0.4966, 0.017, 0.4874], ["Se", "1a", 0.5123, 0.6314, 0.8092], ["S", "1a", 0.1663, 0.3917, 0.4798], ["S", "1a", 0.4911, 0.9528, 0.1918], ["S", "1a", 0.8251, 0.0584, 0.5011]], "relaxed_in": "r²SCAN", "starting_structure": "a calculated one from the Open Quantum Materials Database"}, "ground_state": {"method": "r²SCAN", "program": "dft", "energy_above_hull_meV_per_atom": 36, "magnetic_order": "none"}, "notes_on_the_results": {"notes": ["Miller's ratio is the powder's d over the cube of the mean linear susceptibility. The run bounds its own numerical error at 0.03 pm/V in an entry of d.", "The remaining notes are on the crystal's structure and ground state.", "The crystal's relaxation moved far from the starting structure."]}, "run_times": {"this_property": ["r²SCAN DFPT Raman tensors and χ⁽²⁾ with their ground state (8 atoms, 4×4×4 k-mesh, 180-point k-mesh for the density and further k-points of its own for the field's response): 4.7 min on 16 vCPUs (Intel Xeon)."]}}